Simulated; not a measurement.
{"formula": "TbTl3", "space_group": "Pm-3m", "property": "electric field gradients and quadrupole couplings", "method": {"name": "r²SCAN", "program": "our DFT code", "known_error": "In our tests on 74 crystals, 83 quadrupole couplings of various elements lay typically 10% from the measured ones, and within 25% four times in five, though small ones can be far off."}, "notes": ["The gradients are for atoms at rest. Vzz is the tensor's principal value of largest size.", "Spin–orbit coupling is left out, which can move the gradients at and beside Tl. In our tests it moved some heavy elements' by next to nothing, and Bi's in Bi₂Se₃ by over half.", "We haven't compared a gradient at Tl with measurement, so the known error doesn't cover it.", "In our tests on five metals of lanthanides with 4f in the core, each relaxed in both codes, our DFT code's and VASP's gradients at atoms other than the lanthanide and Pt differed by up to a quarter, and small ones and their asymmetries by more.", "The remaining notes are on the crystal's structure and ground state.", "Tb is calculated as trivalent, with its 4f electrons held in the core, so their moment and levels are left out. Its PAW file is pslibrary's, regenerated with an added f projector that was set by agreement with VASP.", "The ground state's values with spin–orbit coupling are our DFT code's without it, plus the changes that VASP finds in r²SCAN, since our DFT code can't add it with our PAW files that hold 4f electrons in the core."], "caution": "The crystal's structure or ground state is in some doubt; see the notes after the results.", "structure": {"cell": {"a": 4.726}, "sites": [["Tb", "1a", 0, 0, 0], ["Tl", "3c", 0, 0.5, 0.5]], "relaxed_in": "r²SCAN", "starting_structure": "a measured one from the Crystallography Open Database"}, "values": {"sites": {"Tb": {"Vzz_1e21_V_per_m2": 0.0}, "Tl": {"Vzz_1e21_V_per_m2": 29.2, "asymmetry": 0.0, "Vzz_axis": "along ⟨100⟩"}}}, "ground_state": {"method": "r²SCAN", "program": "our DFT code", "energy_above_hull_meV_per_atom": 0, "magnetic_order_without_4f_moments": "none"}, "notes_on_the_results": {"notes": ["Among the atoms of Tl, Vzz lies along 3 different directions.", "By Löwdin's projections, Tl's p orbital along the axis of Vzz holds 0.50 electrons, and the two across it 0.69 each on average. These counts move charge from anions to cations, so they compare only between sites with like neighbours, and to about 0.03 electron. In our tests an imbalance of under 0.2 electron followed the gradient poorly.", "The remaining notes are on the crystal's structure and ground state.", "Learned potentials relaxed some other structures of this formula and put them higher, and DFT didn't calculate them, so one may still be lower."]}, "run_times": {"this_property": ["Our DFT code, r²SCAN single point with electric field gradients, 2 runs (4 atoms): 13 s (3,456 k-points) and 22 s (9,826 k-points) on 4 vCPUs.", "Our DFT code, r²SCAN single point (4 atoms, 2,048 k-points): 8 s on 4 vCPUs (AMD EPYC).", "Together these used 2.9 vCPU-minutes."]}}